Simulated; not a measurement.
{"material": "amorphous In₂Ti₂O₇ on GaN", "family": "amorphous insulators on GaN and silicon carbide", "design": {"channel": "GaN", "host": "Ti", "guest": "In", "share": 0.5, "nitrogen": 0}, "what": "one periodic stack of amorphous In₂Ti₂O₇ and GaN(0001), with two interfaces", "formula": "Ga120In20Ti20H18N120O79", "method": "Quenched from the melt with the learned potential PET-MAD, and partly relaxed in r²SCAN with the channel's inner planes held. The barriers use this stack's line-up, HSE06 edges for the channel, and dielectric-dependent PBE0 edges for the vibrating glass. The channel is two mirrored halves, whose backs are capped with hydrogen and face each other across a gap.", "check_against_measurements": {"summary": "Barriers for holes were compared with 18 photoemission values from three groups, mostly of simple oxides on GaN. A change of insulator within one group's values was 0.63 eV off, against 1.03 eV for predicting no change, but among the metal oxides alone it was hardly better than predicting no change. Barriers for electrons failed the same check (1.6 eV off, no better than no change), and oxynitrides, the interface's own dipole and the other properties are unchecked.", "properties": {"barrier for holes": {"bar": "missed, with an error in a change of 0.63 eV, where 0.5 was allowed and predicting no change gives 1.03", "least_change_taken_as_resolved": "0.65 eV"}}, "failed": {"barrier for electrons": "an error in a change of 1.63 eV, against a bar of 0.50 and 1.60 for predicting no change"}}, "known_limit": "Against 12 measured cases on GaN and SiC, ten of this method's conduction edges were within about 0.8 eV, as often high as low. MgO's was about 3 eV too low, and that of an oxide of Al and Ti 1.5 eV too high. So a change in the barrier for electrons between insulators was no better than predicting none.", "caveats": ["By our own rule, a cell is partly crystallised if its cations' strongest Bragg peak is over half a perfect crystal's. Glassy ones have 0.15 to 0.4 of it, and some lie between.", "The hybrid's gaps of these glasses can miss those of real films by about 2 eV either way. Silica's is 9.9 eV against a measured 8.9 (Afanas'ev and Stesmans, 2000), and MgO's barriers on GaN are 2.3 eV for holes and 0.1 for electrons, against a measured 1.2 and 2.8 (Supardan and colleagues, 2019)."], "against_photoemission": "This very pair wasn't compared. In the check's TiO₂ on GaN, the insulator's conduction edge over the channel's valence edge is 0.53 eV above one group's measured value, and the barrier for holes is 0.34 eV above one group's measured value. This design may miss by another amount.", "quench_ps": 13.8, "partly_crystallised": false, "strongest_bragg_peak_of_the_cations": 0.277, "barriers_ev": {"electrons": 0.336, "holes": 0.915}, "r2scan_gap_at_one_k_point_ev": 2.127, "largest_force_left_ev_angstrom": 0.082, "structure_from_learned_potential": {"lattice_angstrom": [[9.567, 5.524, 0.0], [-9.567, 5.524, 0.0], [0.0, 0.0, 46.578]], "sites_fractional": [["Ga", 0.0021, 0.5011, 0.6022], ["Ga", 0.1686, 0.8343, 0.6008], ["Ga", 0.9979, 0.9955, 0.602], ["Ga", 0.1624, 0.3289, 0.604], ["Ga", 0.3317, 0.6635, 0.6029], ["Ga", 0.3349, 0.1617, 0.6023], ["Ga", 0.4969, 0.4945, 0.6012], ["Ga", 0.6656, 0.8296, 0.6025], ["Ga", 0.5023, 0.9985, 0.6028], ["Ga", 0.6707, 0.3304, 0.6027], ["Ga", 0.8312, 0.661, 0.6034], ["Ga", 0.8323, 0.1603, 0.6022], ["N", 0.1682, 0.6666, 0.5879], ["N", 0.3366, 0.9985, 0.5881], ["N", 0.1669, 0.1627, 0.5892], ["N", 0.3293, 0.4962, 0.5888], ["N", 0.4994, 0.8304, 0.5892], ["N", 0.5022, 0.3288, 0.5889], ["N", 0.6652, 0.6633, 0.5888], ["N", 0.8314, 0.9948, 0.5878], ["N", 0.6672, 0.1632, 0.5882], ["N", 0.8342, 0.4975, 0.5884], ["N", 0.9983, 0.8284, 0.589], ["N", 0.9974, 0.3308, 0.5895], ["Ga", 0.1671, 0.6665, 0.5465], ["Ga", 0.3343, 0.0002, 0.5465], ["Ga", 0.1668, 0.1664, 0.5472], ["Ga", 0.3323, 0.4995, 0.547], ["Ga", 0.4999, 0.833, 0.5471], ["Ga", 0.5007, 0.3325, 0.5469], ["Ga", 0.6669, 0.6666, 0.5469], ["Ga", 0.8328, 0.9993, 0.5465], ["Ga", 0.6667, 0.1662, 0.5467], ["Ga", 0.8334, 0.4997, 0.5468], ["Ga", 0.9994, 0.8324, 0.5469], ["Ga", 0.9997, 0.333, 0.5472], ["N", 0.0, 0.5, 0.5329], ["N", 0.1667, 0.8333, 0.5329], ["N", 0.0, 0.0, 0.5329], ["N", 0.1667, 0.3333, 0.5329], ["N", 0.3333, 0.6667, 0.5329], ["N", 0.3333, 0.1667, 0.5329], ["N", 0.5, 0.5, 0.5329], ["N", 0.6667, 0.8333, 0.5329], ["N", 0.5, 0.0, 0.5329], ["N", 0.6667, 0.3333, 0.5329], ["N", 0.8333, 0.6667, 0.5329], ["N", 0.8333, 0.1667, 0.5329], ["Ga", 0.0, 0.5, 0.4909], ["Ga", 0.1667, 0.8333, 0.4909], ["Ga", 0.0, 0.0, 0.4909], ["Ga", 0.1667, 0.3333, 0.4909], ["Ga", 0.3333, 0.6667, 0.4909], ["Ga", 0.3333, 0.1667, 0.4909], ["Ga", 0.5, 0.5, 0.4909], ["Ga", 0.6667, 0.8333, 0.4909], ["Ga", 0.5, 0.0, 0.4909], ["Ga", 0.6667, 0.3333, 0.4909], ["Ga", 0.8333, 0.6667, 0.4909], ["Ga", 0.8333, 0.1667, 0.4909], ["N", 0.1667, 0.6667, 0.4771], ["N", 0.3333, 1.0, 0.4771], ["N", 0.1667, 0.1667, 0.4771], ["N", 0.3333, 0.5, 0.4771], ["N", 0.5, 0.8333, 0.4771], ["N", 0.5, 0.3333, 0.4771], ["N", 0.6667, 0.6667, 0.4771], ["N", 0.8333, 1.0, 0.4771], ["N", 0.6667, 0.1667, 0.4771], ["N", 0.8333, 0.5, 0.4771], ["N", 0.0, 0.8333, 0.4771], ["N", 1.0, 0.3333, 0.4771], ["Ga", 0.1667, 0.6667, 0.4351], ["Ga", 0.3333, 1.0, 0.4351], ["Ga", 0.1667, 0.1667, 0.4351], ["Ga", 0.3333, 0.5, 0.4351], ["Ga", 0.5, 0.8333, 0.4351], ["Ga", 0.5, 0.3333, 0.4351], ["Ga", 0.6667, 0.6667, 0.4351], ["Ga", 0.8333, 1.0, 0.4351], ["Ga", 0.6667, 0.1667, 0.4351], ["Ga", 0.8333, 0.5, 0.4351], ["Ga", 0.0, 0.8333, 0.4351], ["Ga", 1.0, 0.3333, 0.4351], ["N", 0.0, 0.5, 0.4214], ["N", 0.1667, 0.8333, 0.4214], ["N", 0.0, 0.0, 0.4214], ["N", 0.1667, 0.3333, 0.4214], ["N", 0.3333, 0.6667, 0.4214], ["N", 0.3333, 0.1667, 0.4214], ["N", 0.5, 0.5, 0.4214], ["N", 0.6667, 0.8333, 0.4214], ["N", 0.5, 0.0, 0.4214], ["N", 0.6667, 0.3333, 0.4214], ["N", 0.8333, 0.6667, 0.4214], ["N", 0.8333, 0.1667, 0.4214], ["Ga", 0.0, 0.5, 0.3793], ["Ga", 0.1667, 0.8333, 0.3793], ["Ga", 0.0, 0.0, 0.3793], ["Ga", 0.1667, 0.3333, 0.3793], ["Ga", 0.3333, 0.6667, 0.3793], ["Ga", 0.3333, 0.1667, 0.3793], ["Ga", 0.5, 0.5, 0.3793], ["Ga", 0.6667, 0.8333, 0.3793], ["Ga", 0.5, 0.0, 0.3793], ["Ga", 0.6667, 0.3333, 0.3793], ["Ga", 0.8333, 0.6667, 0.3793], ["Ga", 0.8333, 0.1667, 0.3793], ["N", 0.1667, 0.6667, 0.3656], ["N", 0.3333, 1.0, 0.3656], ["N", 0.1667, 0.1667, 0.3656], ["N", 0.3333, 0.5, 0.3656], ["N", 0.5, 0.8333, 0.3656], ["N", 0.5, 0.3333, 0.3656], ["N", 0.6667, 0.6667, 0.3656], ["N", 0.8333, 1.0, 0.3656], ["N", 0.6667, 0.1667, 0.3656], ["N", 0.8333, 0.5, 0.3656], ["N", 0.0, 0.8333, 0.3656], ["N", 1.0, 0.3333, 0.3656], ["H", 0.3333, 1.0, 0.3437], ["H", 0.1667, 0.1667, 0.3437], ["H", 0.3333, 0.5, 0.3437], ["H", 0.5, 0.8333, 0.3437], ["H", 0.6667, 0.6667, 0.3437], ["H", 0.6667, 0.1667, 0.3437], ["H", 0.8333, 0.5, 0.3437], ["H", 0.0, 0.8333, 0.3437], ["H", 1.0, 0.3333, 0.3437], ["Ga", 0.0221, 0.51, 0.0001], ["Ga", 0.1642, 0.8372, 0.0011], ["Ga", 0.9973, 0.9987, 0.0009], ["Ga", 0.1639, 0.3313, 0.0007], ["Ga", 0.3181, 0.6587, 0.001], ["Ga", 0.3355, 0.1711, 0.9998], ["Ga", 0.4941, 0.5106, 0.9987], ["Ga", 0.6635, 0.838, 0.9985], ["Ga", 0.4973, 0.0027, 0.9994], ["Ga", 0.6664, 0.3345, 0.9993], ["Ga", 0.8326, 0.6701, 0.0011], ["Ga", 0.8305, 0.1676, 0.0009], ["N", 0.1668, 0.6784, 0.0169], ["N", 0.3315, 0.0034, 0.0137], ["N", 0.1654, 0.1656, 0.014], ["N", 0.3267, 0.4973, 0.0151], ["N", 0.4914, 0.8304, 0.012], ["N", 0.5008, 0.3427, 0.0125], ["N", 0.6645, 0.6708, 0.0132], ["N", 0.8313, 0.0004, 0.0138], ["N", 0.664, 0.1681, 0.0142], ["N", 0.8412, 0.5022, 0.0111], ["N", 0.9973, 0.8345, 0.015], ["N", 0.9989, 0.3339, 0.0136], ["Ga", 0.1667, 0.6681, 0.0573], ["Ga", 0.3331, 0.0003, 0.0555], ["Ga", 0.1668, 0.1665, 0.0557], ["Ga", 0.3329, 0.4994, 0.0562], ["Ga", 0.4987, 0.8329, 0.0549], ["Ga", 0.4999, 0.335, 0.0549], ["Ga", 0.6658, 0.6672, 0.0553], ["Ga", 0.8331, 0.9995, 0.0556], ["Ga", 0.6662, 0.1669, 0.0557], ["Ga", 0.8348, 0.5001, 0.0547], ["Ga", 0.0001, 0.8336, 0.0562], ["Ga", 0.0001, 0.3334, 0.0557], ["N", 0.0, 0.5, 0.0695], ["N", 0.1667, 0.8333, 0.0695], ["N", 0.0, 0.0, 0.0695], ["N", 0.1667, 0.3333, 0.0695], ["N", 0.3333, 0.6667, 0.0695], ["N", 0.3333, 0.1667, 0.0695], ["N", 0.5, 0.5, 0.0695], ["N", 0.6667, 0.8333, 0.0695], ["N", 0.5, 0.0, 0.0695], ["N", 0.6667, 0.3333, 0.0695], ["N", 0.8333, 0.6667, 0.0695], ["N", 0.8333, 0.1667, 0.0695], ["Ga", 0.0, 0.5, 0.1115], ["Ga", 0.1667, 0.8333, 0.1115], ["Ga", 0.0, 0.0, 0.1115], ["Ga", 0.1667, 0.3333, 0.1115], ["Ga", 0.3333, 0.6667, 0.1115], ["Ga", 0.3333, 0.1667, 0.1115], ["Ga", 0.5, 0.5, 0.1115], ["Ga", 0.6667, 0.8333, 0.1115], ["Ga", 0.5, 0.0, 0.1115], ["Ga", 0.6667, 0.3333, 0.1115], ["Ga", 0.8333, 0.6667, 0.1115], ["Ga", 0.8333, 0.1667, 0.1115], ["N", 0.1667, 0.6667, 0.1253], ["N", 0.3333, 1.0, 0.1253], ["N", 0.1667, 0.1667, 0.1253], ["N", 0.3333, 0.5, 0.1253], ["N", 0.5, 0.8333, 0.1253], ["N", 0.5, 0.3333, 0.1253], ["N", 0.6667, 0.6667, 0.1253], ["N", 0.8333, 1.0, 0.1253], ["N", 0.6667, 0.1667, 0.1253], ["N", 0.8333, 0.5, 0.1253], ["N", 0.0, 0.8333, 0.1253], ["N", 1.0, 0.3333, 0.1253], ["Ga", 0.1667, 0.6667, 0.1673], ["Ga", 0.3333, 1.0, 0.1673], ["Ga", 0.1667, 0.1667, 0.1673], ["Ga", 0.3333, 0.5, 0.1673], ["Ga", 0.5, 0.8333, 0.1673], ["Ga", 0.5, 0.3333, 0.1673], ["Ga", 0.6667, 0.6667, 0.1673], ["Ga", 0.8333, 1.0, 0.1673], ["Ga", 0.6667, 0.1667, 0.1673], ["Ga", 0.8333, 0.5, 0.1673], ["Ga", 0.0, 0.8333, 0.1673], ["Ga", 1.0, 0.3333, 0.1673], ["N", 0.0, 0.5, 0.181], ["N", 0.1667, 0.8333, 0.181], ["N", 0.0, 0.0, 0.181], ["N", 0.1667, 0.3333, 0.181], ["N", 0.3333, 0.6667, 0.181], ["N", 0.3333, 0.1667, 0.181], ["N", 0.5, 0.5, 0.181], ["N", 0.6667, 0.8333, 0.181], ["N", 0.5, 0.0, 0.181], ["N", 0.6667, 0.3333, 0.181], ["N", 0.8333, 0.6667, 0.181], ["N", 0.8333, 0.1667, 0.181], ["Ga", 0.0, 0.5, 0.223], ["Ga", 0.1667, 0.8333, 0.223], ["Ga", 0.0, 0.0, 0.223], ["Ga", 0.1667, 0.3333, 0.223], ["Ga", 0.3333, 0.6667, 0.223], ["Ga", 0.3333, 0.1667, 0.223], ["Ga", 0.5, 0.5, 0.223], ["Ga", 0.6667, 0.8333, 0.223], ["Ga", 0.5, 0.0, 0.223], ["Ga", 0.6667, 0.3333, 0.223], ["Ga", 0.8333, 0.6667, 0.223], ["Ga", 0.8333, 0.1667, 0.223], ["N", 0.1667, 0.6667, 0.2368], ["N", 0.3333, 1.0, 0.2368], ["N", 0.1667, 0.1667, 0.2368], ["N", 0.3333, 0.5, 0.2368], ["N", 0.5, 0.8333, 0.2368], ["N", 0.5, 0.3333, 0.2368], ["N", 0.6667, 0.6667, 0.2368], ["N", 0.8333, 1.0, 0.2368], ["N", 0.6667, 0.1667, 0.2368], ["N", 0.8333, 0.5, 0.2368], ["N", 0.0, 0.8333, 0.2368], ["N", 1.0, 0.3333, 0.2368], ["H", 0.3333, 1.0, 0.2587], ["H", 0.1667, 0.1667, 0.2587], ["H", 0.3333, 0.5, 0.2587], ["H", 0.5, 0.8333, 0.2587], ["H", 0.6667, 0.6667, 0.2587], ["H", 0.6667, 0.1667, 0.2587], ["H", 0.8333, 0.5, 0.2587], ["H", 0.0, 0.8333, 0.2587], ["H", 1.0, 0.3333, 0.2587], ["O", 0.8037, 0.1138, 0.6411], ["O", 0.4705, 0.6299, 0.6924], ["O", 0.4175, 0.3615, 0.6984], ["In", 0.5632, 0.318, 0.7169], ["O", 0.3511, 0.5886, 0.7515], ["O", 0.6504, 0.1265, 0.9137], ["Ti", 0.3564, 0.0247, 0.6691], ["In", 0.8883, 0.6345, 0.8696], ["O", 0.8522, 0.3114, 0.6858], ["Ti", 0.992, 0.2806, 0.7032], ["Ti", 0.8371, 0.9759, 0.6644], ["O", 0.8292, 0.6908, 0.9616], ["In", 0.7598, 0.0199, 0.7296], ["In", 0.3466, 0.654, 0.8739], ["O", 0.1782, 0.5593, 0.9715], ["O", 0.828, 0.7806, 0.86], ["O", 0.6589, 0.696, 0.8042], ["In", 0.051, 0.2894, 0.8803], ["Ti", 0.7627, 0.6922, 0.7222], ["Ti", 0.2915, 0.1682, 0.7644], ["O", 0.3395, 0.1515, 0.6424], ["O", 0.3491, 0.796, 0.8472], ["O", 0.679, 0.9982, 0.6868], ["In", 0.0752, 0.164, 0.8195], ["O", 0.1276, 0.007, 0.7526], ["In", 0.1796, 0.8124, 0.8241], ["O", 0.7106, 0.8754, 0.9082], ["O", 0.3304, 0.8435, 0.6851], ["O", 0.1957, 0.8575, 0.6408], ["O", 0.2276, 0.9882, 0.8521], ["O", 0.7086, 0.3162, 0.6414], ["Ti", 0.6643, 0.7465, 0.8401], ["O", 0.2297, 0.2367, 0.9084], ["In", 0.129, 0.8417, 0.7211], ["O", 0.9148, 0.2221, 0.7372], ["O", 0.322, 0.6795, 0.6425], ["O", 0.8271, 0.3749, 0.8047], ["O", 0.9553, 0.1081, 0.6911], ["O", 0.1297, 0.8078, 0.9615], ["O", 0.4266, 0.1284, 0.7481], ["O", 0.0544, 0.6429, 0.8507], ["O", 0.9178, 0.1306, 0.9105], ["O", 0.3312, 0.1717, 0.9594], ["O", 0.422, 0.7029, 0.9174], ["Ti", 0.2429, 0.0914, 0.883], ["Ti", 0.3988, 0.1561, 0.8269], ["In", 0.0016, 0.4577, 0.8282], ["O", 0.9003, 0.3463, 0.8689], ["O", 0.053, 0.6696, 0.6912], ["O", 0.0178, 0.9878, 0.961], ["Ti", 0.3668, 0.4817, 0.7194], ["O", 0.7696, 0.854, 0.7492], ["In", 0.5244, 0.4423, 0.8777], ["O", 0.5895, 0.5821, 0.7391], ["O", 0.357, 0.9835, 0.8034], ["O", 0.1685, 0.3031, 0.9607], ["O", 0.2512, 0.1672, 0.8037], ["O", 0.6541, 0.8134, 0.6431], ["O", 0.6086, 0.5857, 0.9136], ["O", 0.7828, 0.8066, 0.6912], ["In", 0.2711, 0.5042, 0.9394], ["Ti", 0.6866, 0.1642, 0.6639], ["O", 0.0618, 0.1107, 0.863], ["O", 0.2343, 0.0132, 0.6946], ["Ti", 0.6753, 0.2884, 0.7842], ["O", 0.8025, 0.6261, 0.642], ["O", 0.6674, 0.9076, 0.8423], ["O", 0.645, 0.3315, 0.96], ["O", 0.6633, 0.8718, 0.9595], ["In", 0.5243, 0.9557, 0.8253], ["O", 0.9277, 0.746, 0.7405], ["Ti", 0.5852, 0.7257, 0.9307], ["O", 0.4693, 0.5759, 0.9627], ["Ti", 0.1797, 0.7087, 0.6604], ["O", 0.0293, 0.5473, 0.641], ["O", 0.0204, 0.8211, 0.8003], ["O", 0.5149, 0.0123, 0.6429], ["Ti", 0.7518, 0.0539, 0.9317], ["O", 0.0733, 0.9552, 0.91], ["O", 0.9381, 0.0222, 0.7922], ["In", 0.7247, 0.5078, 0.9341], ["O", 0.3639, 0.0774, 0.9076], ["O", 0.7185, 0.5273, 0.6971], ["O", 0.5189, 0.2834, 0.8016], ["O", 0.1103, 0.3522, 0.8353], ["O", 0.5412, 0.1324, 0.8467], ["Ti", 0.1737, 0.1549, 0.9424], ["O", 0.4923, 0.0364, 0.9611], ["In", 0.306, 0.3079, 0.661], ["Ti", 0.0029, 0.8157, 0.9406], ["O", 0.5003, 0.6056, 0.859], ["O", 0.9165, 0.6572, 0.9139], ["O", 0.5335, 0.1593, 0.6869], ["O", 0.6162, 0.0952, 0.786], ["O", 0.7005, 0.3563, 0.7488], ["In", 0.5692, 0.7183, 0.7678], ["O", 0.2041, 0.4778, 0.8969], ["O", 0.7049, 0.4625, 0.8588], ["O", 0.1443, 0.3083, 0.6427], ["O", 0.4495, 0.8054, 0.7877], ["O", 0.1871, 0.4078, 0.7061], ["Ti", 0.5095, 0.1577, 0.9339], ["O", 0.5932, 0.3315, 0.9072], ["O", 0.5501, 0.9411, 0.7384], ["O", 0.4797, 0.4736, 0.6401], ["O", 0.8239, 0.1621, 0.962], ["O", 0.1523, 0.6166, 0.7983], ["O", 0.3186, 0.322, 0.7494], ["In", 0.6359, 0.624, 0.6647], ["Ti", 0.9621, 0.8917, 0.7738], ["In", 0.4941, 0.814, 0.671], ["O", 0.9553, 0.9692, 0.6405], ["In", 0.6919, 0.2684, 0.8747], ["O", 0.263, 0.8185, 0.7509], ["Ti", 0.4558, 0.9863, 0.7623], ["In", 0.901, 0.9542, 0.8868], ["O", 0.3751, 0.2523, 0.8596], ["Ti", 0.2787, 0.6837, 0.7707], ["In", 0.8604, 0.5055, 0.6688]]}, "structure_after_r2scan": {"lattice_angstrom": [[9.567, 5.524, 0.0], [-9.567, 5.524, 0.0], [0.0, 0.0, 46.578]], "sites_fractional": [["Ga", 0.0057, 0.5039, 0.6018], ["Ga", 0.172, 0.8369, 0.6009], ["Ga", 0.0011, 0.9977, 0.6014], ["Ga", 0.1647, 0.3306, 0.6038], ["Ga", 0.3355, 0.6661, 0.6027], ["Ga", 0.3378, 0.1649, 0.6021], ["Ga", 0.5003, 0.4981, 0.6009], ["Ga", 0.6686, 0.8317, 0.6026], ["Ga", 0.5051, 0.0011, 0.6033], ["Ga", 0.6747, 0.3327, 0.6029], ["Ga", 0.8338, 0.6625, 0.6034], ["Ga", 0.8344, 0.1622, 0.6021], ["N", 0.172, 0.6697, 0.5878], ["N", 0.34, 0.0015, 0.5882], ["N", 0.1697, 0.1649, 0.589], ["N", 0.3317, 0.4983, 0.5887], ["N", 0.503, 0.8335, 0.5893], ["N", 0.5059, 0.332, 0.5891], ["N", 0.6689, 0.6661, 0.5888], ["N", 0.8341, 0.9969, 0.5878], ["N", 0.6695, 0.1649, 0.5884], ["N", 0.8372, 0.4995, 0.5884], ["N", 0.001, 0.83, 0.589], ["N", 0.9997, 0.3326, 0.5895], ["Ga", 0.1676, 0.6671, 0.5464], ["Ga", 0.3348, 0.0006, 0.5465], ["Ga", 0.1672, 0.1668, 0.547], ["Ga", 0.3325, 0.4998, 0.5469], ["Ga", 0.5004, 0.8336, 0.5471], ["Ga", 0.5012, 0.3329, 0.5469], ["Ga", 0.6674, 0.6671, 0.5469], ["Ga", 0.833, 0.9995, 0.5464], ["Ga", 0.6669, 0.1664, 0.5468], ["Ga", 0.8337, 0.5, 0.5468], ["Ga", 0.9996, 0.8324, 0.5469], ["Ga", 1.0, 0.3332, 0.5472], ["N", 0.0, 0.5, 0.5329], ["N", 0.1667, 0.8333, 0.5329], ["N", 0.0, 0.0, 0.5329], ["N", 0.1667, 0.3333, 0.5329], ["N", 0.3333, 0.6667, 0.5329], ["N", 0.3333, 0.1667, 0.5329], ["N", 0.5, 0.5, 0.5329], ["N", 0.6667, 0.8333, 0.5329], ["N", 0.5, 0.0, 0.5329], ["N", 0.6667, 0.3333, 0.5329], ["N", 0.8333, 0.6667, 0.5329], ["N", 0.8333, 0.1667, 0.5329], ["Ga", 0.0, 0.5, 0.4909], ["Ga", 0.1667, 0.8333, 0.4909], ["Ga", 0.0, 0.0, 0.4909], ["Ga", 0.1667, 0.3333, 0.4909], ["Ga", 0.3333, 0.6667, 0.4909], ["Ga", 0.3333, 0.1667, 0.4909], ["Ga", 0.5, 0.5, 0.4909], ["Ga", 0.6667, 0.8333, 0.4909], ["Ga", 0.5, 0.0, 0.4909], ["Ga", 0.6667, 0.3333, 0.4909], ["Ga", 0.8333, 0.6667, 0.4909], ["Ga", 0.8333, 0.1667, 0.4909], ["N", 0.1667, 0.6667, 0.4771], ["N", 0.3333, 1.0, 0.4771], ["N", 0.1667, 0.1667, 0.4771], ["N", 0.3333, 0.5, 0.4771], ["N", 0.5, 0.8333, 0.4771], ["N", 0.5, 0.3333, 0.4771], ["N", 0.6667, 0.6667, 0.4771], ["N", 0.8333, 1.0, 0.4771], ["N", 0.6667, 0.1667, 0.4771], ["N", 0.8333, 0.5, 0.4771], ["N", 0.0, 0.8333, 0.4771], ["N", 1.0, 0.3333, 0.4771], ["Ga", 0.1667, 0.6667, 0.4351], ["Ga", 0.3333, 1.0, 0.4351], ["Ga", 0.1667, 0.1667, 0.4351], ["Ga", 0.3333, 0.5, 0.4351], ["Ga", 0.5, 0.8333, 0.4351], ["Ga", 0.5, 0.3333, 0.4351], ["Ga", 0.6667, 0.6667, 0.4351], ["Ga", 0.8333, 1.0, 0.4351], ["Ga", 0.6667, 0.1667, 0.4351], ["Ga", 0.8333, 0.5, 0.4351], ["Ga", 0.0, 0.8333, 0.4351], ["Ga", 1.0, 0.3333, 0.4351], ["N", 0.0, 0.5, 0.4214], ["N", 0.1667, 0.8333, 0.4214], ["N", 0.0, 0.0, 0.4214], ["N", 0.1667, 0.3333, 0.4214], ["N", 0.3333, 0.6667, 0.4214], ["N", 0.3333, 0.1667, 0.4214], ["N", 0.5, 0.5, 0.4214], ["N", 0.6667, 0.8333, 0.4214], ["N", 0.5, 0.0, 0.4214], ["N", 0.6667, 0.3333, 0.4214], ["N", 0.8333, 0.6667, 0.4214], ["N", 0.8333, 0.1667, 0.4214], ["Ga", 0.0, 0.5, 0.3793], ["Ga", 0.1667, 0.8333, 0.3793], ["Ga", 0.0, 0.0, 0.3793], ["Ga", 0.1667, 0.3333, 0.3793], ["Ga", 0.3333, 0.6667, 0.3793], ["Ga", 0.3333, 0.1667, 0.3793], ["Ga", 0.5, 0.5, 0.3793], ["Ga", 0.6667, 0.8333, 0.3793], ["Ga", 0.5, 0.0, 0.3793], ["Ga", 0.6667, 0.3333, 0.3793], ["Ga", 0.8333, 0.6667, 0.3793], ["Ga", 0.8333, 0.1667, 0.3793], ["N", 0.1667, 0.6667, 0.3656], ["N", 0.3333, 1.0, 0.3656], ["N", 0.1667, 0.1667, 0.3656], ["N", 0.3333, 0.5, 0.3656], ["N", 0.5, 0.8333, 0.3656], ["N", 0.5, 0.3333, 0.3656], ["N", 0.6667, 0.6667, 0.3656], ["N", 0.8333, 1.0, 0.3656], ["N", 0.6667, 0.1667, 0.3656], ["N", 0.8333, 0.5, 0.3656], ["N", 0.0, 0.8333, 0.3656], ["N", 1.0, 0.3333, 0.3656], ["H", 0.3333, 1.0, 0.3437], ["H", 0.1667, 0.1667, 0.3437], ["H", 0.3333, 0.5, 0.3437], ["H", 0.5, 0.8333, 0.3437], ["H", 0.6667, 0.6667, 0.3437], ["H", 0.6667, 0.1667, 0.3437], ["H", 0.8333, 0.5, 0.3437], ["H", 0.0, 0.8333, 0.3437], ["H", 1.0, 0.3333, 0.3437], ["Ga", 0.0206, 0.509, 0.0001], ["Ga", 0.1631, 0.8356, 0.0007], ["Ga", 0.9965, 0.997, 0.0002], ["Ga", 0.1637, 0.3306, 0.0006], ["Ga", 0.3171, 0.6578, 0.0011], ["Ga", 0.3346, 0.1695, 0.9999], ["Ga", 0.4938, 0.5091, 0.9991], ["Ga", 0.6628, 0.8365, 0.9987], ["Ga", 0.4963, 0.0005, 0.9996], ["Ga", 0.6652, 0.3315, 0.9994], ["Ga", 0.8313, 0.6692, 0.0007], ["Ga", 0.83, 0.1661, 0.0004], ["N", 0.1657, 0.6772, 0.0169], ["N", 0.3307, 0.002, 0.0136], ["N", 0.1644, 0.1642, 0.0138], ["N", 0.3263, 0.4966, 0.0151], ["N", 0.4911, 0.829, 0.0121], ["N", 0.5003, 0.3411, 0.0125], ["N", 0.6642, 0.67, 0.0134], ["N", 0.8314, 0.9995, 0.0136], ["N", 0.6638, 0.1659, 0.0141], ["N", 0.8398, 0.5011, 0.0109], ["N", 0.9965, 0.8334, 0.0146], ["N", 0.9983, 0.3331, 0.0134], ["Ga", 0.1666, 0.6682, 0.0573], ["Ga", 0.3329, 0.0, 0.0555], ["Ga", 0.1664, 0.1661, 0.0556], ["Ga", 0.3327, 0.4993, 0.0563], ["Ga", 0.4987, 0.8327, 0.0549], ["Ga", 0.4999, 0.3348, 0.055], ["Ga", 0.666, 0.6672, 0.0554], ["Ga", 0.8332, 0.9996, 0.0555], ["Ga", 0.6662, 0.1665, 0.0557], ["Ga", 0.8348, 0.5001, 0.0547], ["Ga", 0.9999, 0.8335, 0.056], ["Ga", 0.9999, 0.3332, 0.0557], ["N", 0.0, 0.5, 0.0695], ["N", 0.1667, 0.8333, 0.0695], ["N", 0.0, 0.0, 0.0695], ["N", 0.1667, 0.3333, 0.0695], ["N", 0.3333, 0.6667, 0.0695], ["N", 0.3333, 0.1667, 0.0695], ["N", 0.5, 0.5, 0.0695], ["N", 0.6667, 0.8333, 0.0695], ["N", 0.5, 0.0, 0.0695], ["N", 0.6667, 0.3333, 0.0695], ["N", 0.8333, 0.6667, 0.0695], ["N", 0.8333, 0.1667, 0.0695], ["Ga", 0.0, 0.5, 0.1115], ["Ga", 0.1667, 0.8333, 0.1115], ["Ga", 0.0, 0.0, 0.1115], ["Ga", 0.1667, 0.3333, 0.1115], ["Ga", 0.3333, 0.6667, 0.1115], ["Ga", 0.3333, 0.1667, 0.1115], ["Ga", 0.5, 0.5, 0.1115], ["Ga", 0.6667, 0.8333, 0.1115], ["Ga", 0.5, 0.0, 0.1115], ["Ga", 0.6667, 0.3333, 0.1115], ["Ga", 0.8333, 0.6667, 0.1115], ["Ga", 0.8333, 0.1667, 0.1115], ["N", 0.1667, 0.6667, 0.1253], ["N", 0.3333, 1.0, 0.1253], ["N", 0.1667, 0.1667, 0.1253], ["N", 0.3333, 0.5, 0.1253], ["N", 0.5, 0.8333, 0.1253], ["N", 0.5, 0.3333, 0.1253], ["N", 0.6667, 0.6667, 0.1253], ["N", 0.8333, 1.0, 0.1253], ["N", 0.6667, 0.1667, 0.1253], ["N", 0.8333, 0.5, 0.1253], ["N", 0.0, 0.8333, 0.1253], ["N", 1.0, 0.3333, 0.1253], ["Ga", 0.1667, 0.6667, 0.1673], ["Ga", 0.3333, 1.0, 0.1673], ["Ga", 0.1667, 0.1667, 0.1673], ["Ga", 0.3333, 0.5, 0.1673], ["Ga", 0.5, 0.8333, 0.1673], ["Ga", 0.5, 0.3333, 0.1673], ["Ga", 0.6667, 0.6667, 0.1673], ["Ga", 0.8333, 1.0, 0.1673], ["Ga", 0.6667, 0.1667, 0.1673], ["Ga", 0.8333, 0.5, 0.1673], ["Ga", 0.0, 0.8333, 0.1673], ["Ga", 1.0, 0.3333, 0.1673], ["N", 0.0, 0.5, 0.181], ["N", 0.1667, 0.8333, 0.181], ["N", 0.0, 0.0, 0.181], ["N", 0.1667, 0.3333, 0.181], ["N", 0.3333, 0.6667, 0.181], ["N", 0.3333, 0.1667, 0.181], ["N", 0.5, 0.5, 0.181], ["N", 0.6667, 0.8333, 0.181], ["N", 0.5, 0.0, 0.181], ["N", 0.6667, 0.3333, 0.181], ["N", 0.8333, 0.6667, 0.181], ["N", 0.8333, 0.1667, 0.181], ["Ga", 0.0, 0.5, 0.223], ["Ga", 0.1667, 0.8333, 0.223], ["Ga", 0.0, 0.0, 0.223], ["Ga", 0.1667, 0.3333, 0.223], ["Ga", 0.3333, 0.6667, 0.223], ["Ga", 0.3333, 0.1667, 0.223], ["Ga", 0.5, 0.5, 0.223], ["Ga", 0.6667, 0.8333, 0.223], ["Ga", 0.5, 0.0, 0.223], ["Ga", 0.6667, 0.3333, 0.223], ["Ga", 0.8333, 0.6667, 0.223], ["Ga", 0.8333, 0.1667, 0.223], ["N", 0.1667, 0.6667, 0.2368], ["N", 0.3333, 1.0, 0.2368], ["N", 0.1667, 0.1667, 0.2368], ["N", 0.3333, 0.5, 0.2368], ["N", 0.5, 0.8333, 0.2368], ["N", 0.5, 0.3333, 0.2368], ["N", 0.6667, 0.6667, 0.2368], ["N", 0.8333, 1.0, 0.2368], ["N", 0.6667, 0.1667, 0.2368], ["N", 0.8333, 0.5, 0.2368], ["N", 0.0, 0.8333, 0.2368], ["N", 1.0, 0.3333, 0.2368], ["H", 0.3333, 1.0, 0.2587], ["H", 0.1667, 0.1667, 0.2587], ["H", 0.3333, 0.5, 0.2587], ["H", 0.5, 0.8333, 0.2587], ["H", 0.6667, 0.6667, 0.2587], ["H", 0.6667, 0.1667, 0.2587], ["H", 0.8333, 0.5, 0.2587], ["H", 0.0, 0.8333, 0.2587], ["H", 1.0, 0.3333, 0.2587], ["O", 0.8095, 0.117, 0.6411], ["O", 0.4736, 0.6426, 0.6924], ["O", 0.4479, 0.3886, 0.6949], ["In", 0.5708, 0.3301, 0.719], ["O", 0.3569, 0.5627, 0.7531], ["O", 0.6505, 0.1103, 0.9133], ["Ti", 0.3668, 0.0375, 0.6689], ["In", 0.8914, 0.6212, 0.8701], ["O", 0.8662, 0.3144, 0.6856], ["Ti", 0.0071, 0.2823, 0.7034], ["Ti", 0.843, 0.983, 0.6629], ["O", 0.8254, 0.686, 0.961], ["In", 0.7856, 0.0148, 0.7288], ["In", 0.3486, 0.6392, 0.874], ["O", 0.1796, 0.5602, 0.9713], ["O", 0.8269, 0.7618, 0.8592], ["O", 0.656, 0.6859, 0.8036], ["In", 0.0575, 0.2753, 0.8804], ["Ti", 0.79, 0.7034, 0.7216], ["Ti", 0.3431, 0.1585, 0.7675], ["O", 0.3463, 0.1607, 0.6423], ["O", 0.3518, 0.7842, 0.8484], ["O", 0.6872, 0.0081, 0.6879], ["In", 0.0905, 0.1599, 0.8187], ["O", 0.1724, 0.0031, 0.7545], ["In", 0.1826, 0.7948, 0.8236], ["O", 0.7155, 0.8612, 0.909], ["O", 0.3374, 0.8526, 0.6858], ["O", 0.2024, 0.8626, 0.6406], ["O", 0.2365, 0.9787, 0.8513], ["O", 0.7197, 0.321, 0.6414], ["Ti", 0.6626, 0.7274, 0.8398], ["O", 0.2224, 0.2186, 0.9077], ["In", 0.1652, 0.8443, 0.7207], ["O", 0.9295, 0.2242, 0.7372], ["O", 0.3323, 0.6882, 0.6423], ["O", 0.8233, 0.3526, 0.806], ["O", 0.9605, 0.1056, 0.6917], ["O", 0.1279, 0.8056, 0.9613], ["O", 0.4535, 0.0903, 0.7482], ["O", 0.0551, 0.628, 0.8505], ["O", 0.9182, 0.116, 0.9098], ["O", 0.3266, 0.1672, 0.9598], ["O", 0.4267, 0.6948, 0.917], ["Ti", 0.2416, 0.0751, 0.8836], ["Ti", 0.3966, 0.1337, 0.8284], ["In", 0.0024, 0.4407, 0.8286], ["O", 0.904, 0.3284, 0.8686], ["O", 0.069, 0.6678, 0.6912], ["O", 0.017, 0.9847, 0.9601], ["Ti", 0.3929, 0.4974, 0.7175], ["O", 0.8055, 0.8556, 0.7494], ["In", 0.5255, 0.4277, 0.8781], ["O", 0.6069, 0.5949, 0.7364], ["O", 0.3627, 0.9657, 0.8035], ["O", 0.1687, 0.303, 0.9605], ["O", 0.2694, 0.1651, 0.8047], ["O", 0.6631, 0.8204, 0.6434], ["O", 0.6065, 0.5709, 0.9138], ["O", 0.7904, 0.8106, 0.6911], ["In", 0.2715, 0.504, 0.9395], ["Ti", 0.6979, 0.1748, 0.6658], ["O", 0.0622, 0.0953, 0.8617], ["O", 0.2453, 0.0222, 0.6946], ["Ti", 0.6805, 0.26, 0.7831], ["O", 0.8081, 0.6283, 0.6422], ["O", 0.6739, 0.8929, 0.8443], ["O", 0.6471, 0.3199, 0.9601], ["O", 0.6637, 0.8657, 0.9595], ["In", 0.5301, 0.9404, 0.8272], ["O", 0.9595, 0.7558, 0.7383], ["Ti", 0.587, 0.7135, 0.9314], ["O", 0.4702, 0.5694, 0.9627], ["Ti", 0.1889, 0.7134, 0.6596], ["O", 0.0376, 0.5535, 0.6404], ["O", 0.0292, 0.8149, 0.8004], ["O", 0.5205, 0.0167, 0.6436], ["Ti", 0.7557, 0.0416, 0.9319], ["O", 0.0658, 0.9315, 0.9076], ["O", 0.9678, 0.0324, 0.788], ["In", 0.7246, 0.496, 0.9345], ["O", 0.3626, 0.0634, 0.9082], ["O", 0.738, 0.5342, 0.698], ["O", 0.5138, 0.2436, 0.7975], ["O", 0.1214, 0.345, 0.8359], ["O", 0.5474, 0.1209, 0.8467], ["Ti", 0.1715, 0.1526, 0.9433], ["O", 0.4907, 0.0261, 0.9611], ["In", 0.3124, 0.3182, 0.661], ["Ti", 0.9997, 0.807, 0.9397], ["O", 0.4981, 0.5869, 0.8587], ["O", 0.9161, 0.6404, 0.9146], ["O", 0.5447, 0.1726, 0.687], ["O", 0.6295, 0.0671, 0.7877], ["O", 0.7099, 0.3395, 0.7486], ["In", 0.5908, 0.7293, 0.766], ["O", 0.2042, 0.4667, 0.8972], ["O", 0.7068, 0.449, 0.859], ["O", 0.1482, 0.3123, 0.6425], ["O", 0.4472, 0.7802, 0.7906], ["O", 0.2039, 0.3965, 0.7057], ["Ti", 0.5156, 0.1452, 0.933], ["O", 0.5963, 0.3175, 0.9075], ["O", 0.5763, 0.8955, 0.7424], ["O", 0.4839, 0.4869, 0.6399], ["O", 0.8266, 0.1562, 0.9614], ["O", 0.1493, 0.5961, 0.7986], ["O", 0.3923, 0.3066, 0.7468], ["In", 0.6431, 0.6257, 0.6656], ["Ti", 0.9952, 0.8973, 0.7719], ["In", 0.5042, 0.8283, 0.6707], ["O", 0.9638, 0.9761, 0.6401], ["In", 0.6975, 0.2579, 0.8746], ["O", 0.2809, 0.7942, 0.7508], ["Ti", 0.4721, 0.9528, 0.7639], ["In", 0.896, 0.9399, 0.8845], ["O", 0.3774, 0.2357, 0.8607], ["Ti", 0.2835, 0.6567, 0.7724], ["In", 0.8724, 0.51, 0.6689]]}, "definitions": "The barrier for holes is the channel's valence edge less the insulator's, and that for electrons is the insulator's conduction edge less the channel's. By our own rule, the glass's valence edge passes over one filled level for every 20 anions, which in oxides usually puts it 0.2 to 0.7 eV under the highest, and with nitrogen can put it further. Its conduction edge passes over up to as many empty levels that are spread over fewer than ten atoms.", "run_times": ["r²SCAN and HSE06 on the channel's crystal (4 atoms): 11 s on 16 vCPUs (Intel Xeon).", "melt, quench and vibrations of the glass with PET-MAD, 6 runs (110 atoms): 2,303 to 4,123 s each on 4 vCPUs (AMD EPYC).", "r²SCAN relaxation of the glass in the DFT code, 6 runs (110 atoms): 194 to 642 s each on 16 vCPUs (AMD EPYC).", "levels of the glass in the DFT code, once with HSE06 and twice with dielectric-dependent PBE0, 6 runs (110 atoms): 297 to 494 s each on 16 vCPUs (AMD EPYC).", "melt and quench of the insulator on the channel with PET-MAD, 10 runs (287 atoms): 981 to 1,920 s each on 16 vCPUs (AMD EPYC, Intel Xeon).", "r²SCAN relaxation of the stack in the DFT code, 10 runs (377 atoms): 489 to 1,010 s each on 16 vCPUs (Intel Xeon)."]}